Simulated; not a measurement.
{"formula": "Ru2CrGe", "space_group": "Fm-3m", "property": "shifts of the vibrations at Γ with pressure", "method": {"name": "harmonic modes at Γ, from force constants by displacements in r²SCAN, in cells with 1% less and more volume, with the shape and atoms relaxed, in the same magnetic order", "program": "Our DFT code, with our own scripts for the modes and their slopes", "known_error": "We haven't tested a magnet's slopes against measurement, but in 14 insulators without moments, half of 62 measured slopes, all under 10 cm⁻¹ per GPa, were met within 0.4."}, "notes": ["A Grüneisen parameter is −d ln ν/d ln V, and a slope is that times the frequency over the bulk modulus, both at zero pressure and 0 K.", "Polar modes are taken at their transverse frequencies.", "The magnetic order lowers the symmetry, and so splits some lines. Their means are given.", "In our tests, two codes' Grüneisen parameters differed by up to 0.15 for lines above 170 cm⁻¹, and mostly by up to 0.4 for those from 90 to 150, and none under 90 was compared.", "The remaining notes are on the crystal's structure and ground state.", "r²SCAN can choose the wrong magnetic order, or give one to a crystal that really has none."], "caution": "The crystal's structure or ground state is in some doubt; see the notes after the results.", "values": {"highest_mode_slope_cm-1_per_GPa": 2.0, "highest_mode_gruneisen_parameter": 1.9, "least_gruneisen_parameter_of_modes_from_50_cm-1": 1.9, "modes": [{"frequency_cm-1": 217, "symmetry": "T1u", "allowed_in": "infrared", "gruneisen_parameter": 2.31, "slope_cm-1_per_GPa": 2.0, "kinetic_energy_and_motion": "Ge 77%, Ru 22%; stretches Ru–Ge"}, {"frequency_cm-1": 243, "symmetry": "T2g", "allowed_in": "Raman", "gruneisen_parameter": 2.01, "slope_cm-1_per_GPa": 1.9, "kinetic_energy_and_motion": "Ru 100%"}, {"frequency_cm-1": 262, "symmetry": "T1u", "allowed_in": "infrared", "gruneisen_parameter": 1.9, "slope_cm-1_per_GPa": 2.0, "kinetic_energy_and_motion": "Cr 83%, Ru 16%"}], "bulk_modulus_GPa": 252}, "structure": {"cell": {"a": 5.964}, "sites": [["Ru", "8c", 0.25, 0.25, 0.25], ["Cr", "4a", 0, 0, 0], ["Ge", "4b", 0.5, 0.5, 0.5]], "relaxed_in": "r²SCAN", "starting_structure": "a calculated one from the Materials Project"}, "ground_state": {"method": "r²SCAN", "program": "our DFT code", "energy_above_hull_meV_per_atom": 0, "magnetic_order": "antiferromagnetic"}, "repeats": [{"of": "the vibrations' shifts with pressure", "report": ["The shifts weren't repeated. VASP's forces in the displaced cells contradict one another, since two force constants that have to be equal differ by 5.8 eV/Å²."]}], "notes_on_the_results": {"notes": ["A separate calculation of its harmonic spectrum, by frozen waves, found no imaginary mode at its own wavevectors.", "The remaining notes are on the crystal's structure and ground state.", "Calculated moments can open a gap as narrow as this crystal's in one that is really a metal, as r²SCAN's do in TaSe₂, though a real gap may also be wider."]}, "run_times": {"this_property": ["Our DFT code, r²SCAN relaxation in a fixed cell, 5 runs (16 atoms, 200 k-points, spin-polarised, 1 step): 13 to 25 s each on 16 vCPUs (AMD EPYC), summing to 84 s.", "Our DFT code, r²SCAN finite-difference Γ-point phonons with their ground state, 3 runs (16 atoms, 200 k-points, spin-polarised): 4.2 to 7.3 min each on 16 vCPUs, summing to 18 min.", "Together these used 5.3 vCPU-hours."]}}